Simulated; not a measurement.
{"formula": "YPdAg2", "space_group": "Cmcm", "property": "Bader charges", "method": {"name": "r²SCAN, with Bader's analysis of the density", "program": "our DFT code", "known_error": "In our tests on over 100 crystals, our DFT code's and VASP's mean charges of an element differed by 0.01 e in the median, and by about 0.3 e at most, in perchlorates, where our DFT code's match a calculation with all the electrons."}, "notes": ["A Bader charge is not an oxidation state: in a salt it's usually smaller, and in an alloy it also counts how the atoms share the space.", "Our own script averages the atoms' charges, and gives any maximum of the density on a bond between two like atoms of a non-metal or metalloid to those atoms.", "Electrons between the atoms, as in an electride, count as an atom's unless the density has a maximum there."], "caution": "The crystal's structure or ground state is in some doubt; see the notes after the results.", "values": {"mean_charges_e": {"Y": 1.77, "Pd": -0.8, "Ag": -0.49}, "mean_basin_volumes_Å3": {"Y": 16.0, "Pd": 20.4, "Ag": 21.8}}, "structure": {"cell": {"a": 4.235, "b": 9.739, "c": 7.76}, "sites": [["Y", "4c", 0, 0.0688, 0.25], ["Pd", "4c", 0, 0.7755, 0.25], ["Ag", "8f", 0, 0.3649, 0.0552]], "relaxed_in": "r²SCAN", "starting_structure": "a calculated one from the Alexandria database"}, "ground_state": {"method": "r²SCAN", "program": "our DFT code", "energy_above_hull_meV_per_atom": 60, "magnetic_order": "none"}, "notes_on_the_results": {"notes": ["The remaining notes are on the crystal's structure and ground state.", "Another structure of this formula, one from Alexandria in space group I4/mmm, lies 46 meV per atom below the crystal."]}, "run_times": {"this_property": ["Our DFT code, r²SCAN single point with Bader charges (8 atoms, 600 k-points): 40 s on 4 vCPUs (Intel Xeon)."]}}